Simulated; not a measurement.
{"formula": "Mn2Pd4SnSb", "space_group": "R-3m", "property": "magnetic ground state among collinear orders", "method": {"name": "r²SCAN", "program": "dft", "known_error": "On metals of V to Ni other than oxides and halides in our tests, it told rightly whether a magnet has a net moment or is an antiferromagnet in 82 of 96, made strong magnets' net moments 14% too large on average, and gave moments to 13 of 22 that have no magnetic order. Its competing phases and elements may have used any of our builds. Put on one zero, their energies agreed within 0.13 meV per atom in nine of ten, but about one magnetic run in fifty ended in another state."}, "notes": ["The moments are spins alone, and a site's is that within a sphere whose radius is about 0.4 of its atom's shortest bond.", "A label such as Pd1 counts that element's sites, in the structure's order.", "The values with spin–orbit coupling rest on a further run, with no atom moved and the spins started along c. All the others leave it out.", "The polarisation is averaged over about 0.1 eV.", "Moments that are too large can reverse the polarisation's sign, as they do in iron.", "In our tests r²SCAN made most magnetic metals' net moments too large, a few by over half. A weak moment can be several times too large, and even a large one may not be real."], "caution": "Some of these results are doubtful; see the notes after them.", "values": {"magnetic_order": "ferromagnetic", "kind_of_order_is_decided_in_this_method": true, "net_moment_μB_per_formula_unit": 8.81, "magnetisation_T": 0.78, "site_moments_μB": {"Mn": 4.21, "Pd1": 0.07, "Pd2": 0.08, "Sn": -0.04}, "spin_polarisation_at_fermi_level_percent": 0, "with_spin_orbit": {"sizes_of_spin_moments_μB": {"Mn": 4.23}, "net_spin_moment_μB_per_formula_unit": 8.94}, "without_it_on_the_same_k_points": {"sizes_of_spin_moments_μB": {"Mn": 4.23}, "net_spin_moment_μB_per_formula_unit": 8.95}, "list_of_orders": [{"order": "parallel spins", "energy_meV_per_magnetic_atom": 0}, {"order": "spins opposed in none of the Mn–Mn pairs at 4.49 Å and all at 4.58 Å", "energy_meV_per_magnetic_atom": 4.5}, {"order": "spins opposed in all of the Mn–Mn pairs at 4.49 Å and none at 4.58 Å", "energy_meV_per_magnetic_atom": 16.2}, {"order": "spins opposed in 1/3 of the Mn–Mn pairs at 4.49 Å and 2/3 at 4.58 Å", "energy_meV_per_magnetic_atom": 25}]}, "structure": {"cell": {"a": 4.534, "c": 22.215}, "sites": [["Mn", "6c", 0, 0, 0.2512], ["Pd", "6c", 0, 0, 0.1247], ["Pd", "6c", 0, 0, 0.3748], ["Sn", "3a", 0, 0, 0], ["Sb", "3b", 0, 0, 0.5]], "relaxed_in": "r²SCAN", "starting_structure": "a calculated one from the Materials Project"}, "ground_state": {"method": "r²SCAN", "program": "dft", "energy_above_hull_meV_per_atom": 29}, "notes_on_the_results": {"notes": ["By their coarse meshes of k-points, the list's energies can be several meV off.", "This is the lowest state found from eight collinear starts. The list's distances and energies, per Mn, are from rougher runs with fewer k-points, on the structure relaxed from parallel spins. With the two compared states relaxed and with the full k-points, the best other state lies 12.0 meV per Mn higher. The best other state turns over less often than the simplest orders do, as with two layers up and two down, or unevenly, as with one spin in four. Against parallel spins, the lowest of the simplest lies at +39 meV per Mn with the full k-points. The list leaves out further states, from +38 up."]}}